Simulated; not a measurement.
{"formula": "Nb4Pt5Sn5", "space_group": "I-4", "property": "electric field gradients and quadrupole couplings", "method": {"name": "r²SCAN", "program": "dft", "known_error": "In our tests on 74 crystals, 83 quadrupole couplings of various elements lay typically 10% from the measured ones, and within 25% four times in five, though small ones can be far off."}, "notes": ["The gradients are for atoms at rest. Vzz is the tensor's principal value of largest size. A coupling is the size of eQVzz/h, for the isotope's tabulated quadrupole moment Q (Stone, IAEA, INDC(NDS)-0833, 2021). A site's number counts its element's sites in the structure's order.", "Spin–orbit coupling is left out, which can move the gradients at and beside Pt and Sn. In our tests it moved some heavy elements' by next to nothing, and Bi's in Bi₂Se₃ by over half.", "The remaining notes are on the crystal's structure and ground state.", "In an intermetallic compound, boride, carbide or silicide of a transition metal, the gap in r²SCAN can be too wide as well as too narrow."], "caution": "Some of these results are doubtful; see the notes after them.", "structure": {"cell": {"a": 9.83, "c": 6.246}, "sites": [["Nb", "8g", 0.0985, 0.199, 0.2532], ["Pt", "2a", 0, 0, 0], ["Pt", "8g", 0.108, 0.7147, 0.4749], ["Sn", "2c", 0, 0.5, 0.25], ["Sn", "8g", 0.0873, 0.2204, 0.7589]], "relaxed_in": "r²SCAN", "starting_structure": "a calculated one from the Open Quantum Materials Database"}, "values": {"sites": {"Nb": {"Vzz_1e21_V_per_m2": 1.32, "asymmetry": 0.22, "Vzz_axis": "towards a neighbouring Pt", "isotope": "93Nb", "quadrupole_coupling_size_MHz": 10.2, "highest_NQR_line_MHz": 1.7}, "Pt1": {"Vzz_1e21_V_per_m2": null}, "Pt2": {"Vzz_1e21_V_per_m2": null}, "Sn1": {"Vzz_1e21_V_per_m2": 12.6, "asymmetry": 0.0}, "Sn2": {"Vzz_1e21_V_per_m2": -10.9, "asymmetry": 0.65}}}, "ground_state": {"method": "r²SCAN", "program": "dft", "energy_above_hull_meV_per_atom": 0, "magnetic_order": "none"}, "notes_on_the_results": {"notes": ["In 10²¹ V/m², Vzz comes out as −3.72 (asymmetry 0.00) at Pt1 and −3.18 (asymmetry 0.68) at Pt2. That isn't given as a value, since it's what is left of large parts that cancel, on which our codes have disagreed.", "By Löwdin's projections, Nb's d orbitals hold 4.18 electrons, and dxy + dx²−y² − (dxz + dyz)/2 − dz² is +0.07, with z along the axis of Vzz. These counts move charge from anions to cations, so they compare only between sites with like neighbours, and to about 0.03 electron. A positive imbalance makes Vzz more positive, but uneven p orbitals, which aren't counted, often outweigh it."]}, "run_times": {"this_property": ["r²SCAN single point with electric field gradients (14 atoms, 160 k-points): 30 s on 4 vCPUs (AMD EPYC).", "r²SCAN single point (14 atoms, 160 k-points): 51 s on 4 vCPUs (AMD EPYC).", "Together these used 5.4 vCPU-minutes."]}}